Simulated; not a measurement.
{"formula": "Ba3SbO", "space_group": "Pm-3m", "property": "electric field gradients and quadrupole couplings", "method": {"name": "r²SCAN+rVV10", "program": "dft", "known_error": "In our tests on 74 crystals, 83 quadrupole couplings of various elements lay typically 10% from the measured ones, and within 25% four times in five, though small ones can be far off."}, "notes": ["The gradients are for atoms at rest. Vzz is the tensor's principal value of largest size. A coupling is the size of eQVzz/h, for the isotope's tabulated quadrupole moment Q (Stone, IAEA, INDC(NDS)-0833, 2021).", "Spin–orbit coupling is left out, which can move the gradients at and beside Sb. In our tests it moved some heavy elements' by next to nothing, and Bi's in Bi₂Se₃ by over half."], "structure": {"cell": {"a": 5.37}, "sites": [["Ba", "3c", 0, 0.5, 0.5], ["Sb", "1a", 0, 0, 0], ["O", "1b", 0.5, 0.5, 0.5]], "relaxed_in": "r²SCAN+rVV10", "starting_structure": "a calculated one from the Alexandria database"}, "values": {"sites": {"Ba": {"Vzz_1e21_V_per_m2": -17.1, "asymmetry": 0.0, "Vzz_axis": "along ⟨100⟩ (towards a neighbouring O)", "isotope": "137Ba", "quadrupole_coupling_size_MHz": 97.5, "highest_NQR_line_MHz": 48.8}, "Sb": {"Vzz_1e21_V_per_m2": 0.0}, "O": {"Vzz_1e21_V_per_m2": 0.0}}}, "ground_state": {"method": "r²SCAN+rVV10", "program": "dft", "energy_above_hull_meV_per_atom": 29, "magnetic_order": "none"}, "notes_on_the_results": {"notes": ["Among the atoms of Ba, Vzz lies along 3 different directions."]}, "run_times": {"this_property": ["r²SCAN+rVV10 single point with electric field gradients, 2 runs (5 atoms): 11 s (1,372 k-points) and 17 s (2,916 k-points) on 4 vCPUs (AMD EPYC)."]}}